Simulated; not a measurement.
{"formula": "KAgYBr5", "space_group": "C2/c", "property": "Bader charges", "method": {"name": "r²SCAN+rVV10, with Bader's analysis of the density", "program": "our DFT code", "known_error": "In our tests on over 100 crystals, our DFT code's and VASP's mean charges of an element differed by 0.01 e in the median, and by about 0.3 e at most, in perchlorates, where our DFT code's match a calculation with all the electrons."}, "notes": ["Sites are numbered by element in the order of the structure's list, and are given only where an element's atoms differ by 0.05 e or more.", "A Bader charge is not an oxidation state: in a salt it's usually smaller, and in an alloy it also counts how the atoms share the space.", "Our own script averages the atoms' charges, and gives any maximum of the density on a bond between two like atoms of a non-metal or metalloid to those atoms.", "The remaining notes are on the crystal's structure and ground state.", "r²SCAN+rVV10 puts Cu's and Ag's filled d levels too high, so such a compound's gap is typically 1 to 2 eV too narrow, and can close."], "values": {"mean_charges_e": {"K": 0.87, "Ag": 0.5, "Y": 2.1, "Br": -0.69}, "charges_of_unlike_sites_e": {"Br1": -0.74, "Br2": -0.68, "Br3": -0.68}, "mean_basin_volumes_Å3": {"K": 23.1, "Ag": 24.7, "Y": 14.8, "Br": 40.1}}, "structure": {"cell": {"a": 8.807, "b": 12.475, "c": 10.12, "beta": 107.86}, "sites": [["K", "4e", 0, 0.3718, 0.25], ["Ag", "4e", 0, 0.6707, 0.25], ["Y", "4a", 0, 0, 0], ["Br", "4e", 0, 0.0983, 0.25], ["Br", "8f", 0.1342, 0.1913, 0.6163], ["Br", "8f", 0.1892, 0.4296, 0.9728]], "relaxed_in": "r²SCAN+rVV10", "starting_structure": "a calculated one from the Alexandria database"}, "ground_state": {"method": "r²SCAN+rVV10", "program": "our DFT code", "energy_above_hull_meV_per_atom": 53, "magnetic_order": "none"}, "run_times": {"this_property": ["Our DFT code, r²SCAN+rVV10 single point with Bader charges (16 atoms, 84 k-points): 10 s on 16 vCPUs (AMD EPYC)."]}}